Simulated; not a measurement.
{"formula": "C18H14N4", "space_group": "P-1", "property": "effective masses", "method": {"name": "r²SCAN+rVV10 without spin–orbit coupling or phonons, as the bare bands' conductivity masses, averaged over each edge's carriers at 300 K", "program": "The DFT code and BoltzTraP2 26.3.1", "known_error": "We have no test on crystals of molecules or on bands as narrow as its electrons', whose masses depend strongly on the functional, and whose real carriers often hop as small polarons."}, "notes": ["A carrier's mass is the harmonic mean over directions.", "The distance to the next band is the least at one k-point, among the states within 0.1 eV of the edge.", "Coordinates of k are in the reciprocal axes of the conventional cell.", "The remaining notes are on the crystal's structure and ground state.", "In a crystal of molecules, the gap in r²SCAN+rVV10 was typically 35 to 45% narrower than by G₀W₀ in our tests."], "structure": {"cell": {"a": 4.636, "b": 6.848, "c": 11.512, "alpha": 78.11, "beta": 86.59, "gamma": 72.92}, "sites": [["C", "2i", 0.0246, 0.0784, 0.1923], ["C", "2i", 0.0524, 0.2762, 0.6559], ["C", "2i", 0.1035, 0.841, 0.3844], ["C", "2i", 0.131, 0.0398, 0.8466], ["C", "2i", 0.1412, 0.0192, 0.3081], ["C", "2i", 0.1686, 0.2193, 0.7712], ["C", "2i", 0.2963, 0.1431, 0.3489], ["C", "2i", 0.3268, 0.3509, 0.8101], ["C", "2i", 0.4299, 0.5417, 0.0549], ["H", "2i", 0.0602, 0.2153, 0.134], ["H", "2i", 0.0853, 0.4141, 0.5978], ["H", "2i", 0.1986, 0.7963, 0.473], ["H", "2i", 0.2289, -0.0054, 0.9349], ["H", "2i", 0.1938, 0.6311, 0.0352], ["H", "2i", 0.3654, 0.4785, 0.7416], ["H", "2i", 0.4301, 0.4115, 0.129], ["N", "2i", 0.4141, 0.3197, 0.9168], ["N", "2i", 0.4188, 0.2466, 0.3818]], "relaxed_in": "r²SCAN+rVV10", "starting_structure": "a measured one from the Crystallography Open Database"}, "values": {"electron_mass_mₑ": 5.1, "electron_masses_by_direction_mₑ": {"at 28° from [110]": 2.5, "at 26° from [1−10]": 9.2, "at 10° from [01−1]": 15}, "electron_density_of_states_mass_mₑ": 7.2, "effective_density_of_conduction_states_at_300_K_per_cm3": 4.9e+20, "conduction_bottom_at": "near k = (0.44, 0.33, −0.11)", "distance_to_the_next_conduction_band_eV": 0.02, "hole_mass_mₑ": 2.2, "hole_masses_by_direction_mₑ": {"at 12° from a": 0.95, "at 19° from [1−10]": 4.3, "at 17° from the normal to the ab plane": 14}, "hole_density_of_states_mass_mₑ": 2.8, "effective_density_of_valence_states_at_300_K_per_cm3": 1.2e+20, "valence_top_at": "zone-boundary point k = (0.5, 0, 0)", "distance_to_the_next_valence_band_eV": 0.09}, "ground_state": {"method": "r²SCAN+rVV10", "program": "dft", "energy_above_hull_meV_per_atom": 253, "magnetic_order": "none"}, "run_times": {"this_property": ["r²SCAN+rVV10 single point with band energies, 6 runs (36 atoms, 30 k-points): from 4 s (bands at 1 k-point) to 23 s (bands at 320 k-points) on 16 vCPUs, summing to 81 s.", "BoltzTraP2, band interpolation and Boltzmann transport (36 atoms, 6 bands, 598 irreducible k-points): 9 s on 4 vCPUs (AMD EPYC).", "Together these used 22 vCPU-minutes."]}}